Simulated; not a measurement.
{"material": "amorphous Ti₀.₈Sc₀.₂O₁.₉ on InAs", "family": "amorphous insulators on silicon, germanium and other cubic channels", "design": {"channel": "InAs", "host": "Ti", "guest": "Sc", "share": 0.2, "nitrogen": 0}, "what": "one periodic stack of amorphous Ti₀.₈Sc₀.₂O₁.₉ and InAs(001), with two interfaces", "formula": "In48Sc10Ti40As40O107", "method": "A stack is periodic, with two abrupt interfaces on InAs(001), and has no native oxide, interlayer, hydrogen or fixed charge. Both of the channel's faces end in In. The insulator has just enough extra anions to take the electrons of the faces' cut bonds. The insulator was melted and quenched between the faces by the learned potential PET-MAD, with every mass set to 25 u, under restraints that keep the channel whole, its back bonds free of anions, the anions apart and the film unpolarised. Then r²SCAN relaxed it for up to about eight steps at one k-point, with the channel's inner planes held, and lined up the two sides by the potentials at their atoms. The insulator's edges are medians over 6 cells of the glass alone, which PET-MAD quenched and r²SCAN relaxed. They are from PBE0 with 1/ε∞ of exact exchange, in one snapshot of PET-MAD's zero-point and 300 K vibrations. The channel's edges are HSE06's at r²SCAN's lattice, with the valence edge raised as spin–orbit coupling raises r²SCAN's. The code is our DFT code, but for the channel's lattice and spin–orbit shift and the glass's ε∞, which are VASP's.", "check_against_measurements": {"summary": "This method failed its check, against internal photoemission from one group on 12 channels and photoemission from seven groups on silicon. Between channels, a change in the insulator's conduction edge over the channel's valence edge was 0.68 eV off (root mean square), where 0.5 was allowed and predicting no change gives 0.70. A change of insulator was 0.69 eV off for electrons, against 0.64, and 0.87 for holes, against 0.92. Without silica, both were about twice as far off as predicting no change. Against internal photoemission, the conduction edges of insulators other than silica lay 0.5 eV too low on silicon, on average, and 0.5 eV too high on germanium. Barriers for holes were 0.7 eV too high on average, and Al₂O₃'s and HfO₂'s on silicon 0.9 to 2.3 eV too high. Nine of the alloy channels weren't compared, SiGe among them. The channel's gap, which the barrier for electrons subtracts, is unchecked, as are the density, the permittivity and the bonds.", "properties": {}}, "caveats": ["The potential feels no long-range field, and it sets where the ions near the interface end up, and so the interface's dipole. Melting eight pairs again in r²SCAN moved their mean barriers by up to 0.7 eV, and the standard errors leave that out.", "A stack has a gap if r²SCAN gives it over 0.3 eV at its one k-point. The others are averaged in, and the mean is unsound if they are the majority.", "By our own rule, a cell is partly crystallised if its cations' strongest Bragg peak is over half a perfect crystal's. Glassy ones have 0.15 to 0.4 of it, and some lie between.", "The hybrid's gaps of these glasses can miss those of real films by about 2 eV either way. Silica's is 9.9 eV against a measured 8.9 (Afanas'ev and Stesmans, 2000)."], "this_stack": {"electron_barrier_ev": 1.868, "hole_barrier_ev": 2.667, "r2scan_gap_at_one_k_point_ev": 1.311}, "mean_of_all_stacks": {"electron_barrier_ev": 2.13, "hole_barrier_ev": 2.405, "percent_with_a_gap": 100.0}, "partly_crystallised": false, "strongest_bragg_peak_of_the_cations": 0.307, "mean_atom_of_the_channel_faces": {"bonds_to_insulator_anions": 2.438, "bonds_to_insulator_cations": 0.375, "bonds_along_the_face": 0.0, "share_with_under_four_bonds": 0.0}, "largest_force_left_ev_angstrom": 0.065, "quench_ps": 13.8, "structure_from_learned_potential": {"lattice_angstrom": [[12.219, 0.0, 0.0], [0.0, 12.219, 0.0], [0.0, 0.0, 30.657]], "sites_fractional": [["In", 0.0045, 0.0137, 0.4933], ["In", 0.2414, 0.2358, 0.4949], ["In", 0.0215, 0.5099, 0.5004], ["In", 0.2348, 0.789, 0.5222], ["In", 0.469, 0.9774, 0.4957], ["In", 0.755, 0.2689, 0.495], ["In", 0.4644, 0.4843, 0.4894], ["In", 0.7819, 0.787, 0.4936], ["As", 0.1254, 0.3761, 0.4482], ["As", 0.3765, 0.1261, 0.4454], ["As", 0.1328, 0.8767, 0.4522], ["As", 0.3526, 0.6391, 0.4516], ["As", 0.6199, 0.3817, 0.4466], ["As", 0.8673, 0.1311, 0.4473], ["As", 0.617, 0.8704, 0.4489], ["As", 0.8804, 0.6268, 0.4514], ["In", 0.9985, 0.2513, 0.3984], ["In", 0.2493, 0.9982, 0.3981], ["In", 0.0057, 0.7522, 0.4004], ["In", 0.2531, 0.5052, 0.3988], ["In", 0.5034, 0.2524, 0.3968], ["In", 0.7452, 1.0, 0.3988], ["In", 0.4905, 0.7379, 0.3992], ["In", 0.7519, 0.5054, 0.399], ["As", 0.125, 0.125, 0.3487], ["As", 0.375, 0.375, 0.3487], ["As", 0.125, 0.625, 0.3487], ["As", 0.375, 0.875, 0.3487], ["As", 0.625, 0.125, 0.3487], ["As", 0.875, 0.375, 0.3487], ["As", 0.625, 0.625, 0.3487], ["As", 0.875, 0.875, 0.3487], ["In", 0.0, 0.0, 0.2989], ["In", 0.25, 0.25, 0.2989], ["In", 0.0, 0.5, 0.2989], ["In", 0.25, 0.75, 0.2989], ["In", 0.5, 0.0, 0.2989], ["In", 0.75, 0.25, 0.2989], ["In", 0.5, 0.5, 0.2989], ["In", 0.75, 0.75, 0.2989], ["As", 0.125, 0.375, 0.2491], ["As", 0.375, 0.125, 0.2491], ["As", 0.125, 0.875, 0.2491], ["As", 0.375, 0.625, 0.2491], ["As", 0.625, 0.375, 0.2491], ["As", 0.875, 0.125, 0.2491], ["As", 0.625, 0.875, 0.2491], ["As", 0.875, 0.625, 0.2491], ["In", 0.0, 0.25, 0.1993], ["In", 0.25, 0.0, 0.1993], ["In", 0.0, 0.75, 0.1993], ["In", 0.25, 0.5, 0.1993], ["In", 0.5, 0.25, 0.1993], ["In", 0.75, 0.0, 0.1993], ["In", 0.5, 0.75, 0.1993], ["In", 0.75, 0.5, 0.1993], ["As", 0.125, 0.125, 0.1495], ["As", 0.375, 0.375, 0.1495], ["As", 0.125, 0.625, 0.1495], ["As", 0.375, 0.875, 0.1495], ["As", 0.625, 0.125, 0.1495], ["As", 0.875, 0.375, 0.1495], ["As", 0.625, 0.625, 0.1495], ["As", 0.875, 0.875, 0.1495], ["In", 0.9956, 0.0005, 0.0971], ["In", 0.251, 0.2466, 0.1006], ["In", 0.9905, 0.5042, 0.0975], ["In", 0.2452, 0.7547, 0.1004], ["In", 0.5025, 0.996, 0.0986], ["In", 0.7478, 0.254, 0.0981], ["In", 0.5002, 0.4997, 0.1018], ["In", 0.7478, 0.7576, 0.0974], ["As", 0.1208, 0.3677, 0.0523], ["As", 0.3671, 0.1153, 0.0489], ["As", 0.1333, 0.884, 0.0467], ["As", 0.3719, 0.6249, 0.0563], ["As", 0.6174, 0.3783, 0.0506], ["As", 0.8634, 0.1244, 0.0442], ["As", 0.635, 0.8921, 0.0449], ["As", 0.8613, 0.6273, 0.0443], ["In", 0.0299, 0.2154, 0.0039], ["In", 0.256, 0.0025, 0.9887], ["In", 0.02, 0.7373, 0.0059], ["In", 0.2552, 0.4929, 0.0084], ["In", 0.476, 0.2618, 0.0055], ["In", 0.7103, 0.0652, 0.9844], ["In", 0.5108, 0.7406, 0.0113], ["In", 0.7146, 0.5111, 0.994], ["O", 0.8073, 0.0433, 0.7779], ["O", 0.8093, 0.8651, 0.7259], ["O", 0.7732, 0.1501, 0.9218], ["Sc", 0.6159, 0.2053, 0.9004], ["Ti", 0.108, 0.5902, 0.9311], ["O", 0.232, 0.2122, 0.6592], ["O", 0.1201, 0.65, 0.5256], ["Ti", 0.2949, 0.6638, 0.8534], ["Ti", 0.3014, 0.8923, 0.8071], ["O", 0.3451, 0.378, 0.5221], ["O", 0.3546, 0.3061, 0.8011], ["Ti", 0.052, 0.6632, 0.5801], ["Ti", 0.8152, 0.0658, 0.8767], ["O", 0.9794, 0.1837, 0.6149], ["Ti", 0.6847, 0.0804, 0.6707], ["O", 0.3145, 0.2185, 0.9221], ["O", 0.5005, 0.0464, 0.5588], ["O", 0.1514, 0.7828, 0.7339], ["O", 0.2609, 0.6655, 0.683], ["O", 0.3773, 0.457, 0.7023], ["O", 0.9053, 0.6743, 0.6893], ["O", 0.5791, 0.7495, 0.9096], ["Ti", 0.3099, 0.3771, 0.5799], ["Ti", 0.7047, 0.4614, 0.8683], ["Sc", 0.915, 0.3033, 0.8305], ["O", 0.2293, 0.4286, 0.6505], ["O", 0.3437, 0.8292, 0.8586], ["Ti", 0.1983, 0.3281, 0.8088], ["Ti", 0.777, 0.6912, 0.5974], ["Sc", 0.0689, 0.44, 0.6261], ["O", 0.2047, 0.4691, 0.9411], ["O", 0.5861, 0.5454, 0.8499], ["O", 0.9347, 0.9797, 0.9056], ["O", 0.0374, 0.3136, 0.6766], ["O", 0.2206, 0.9057, 0.6672], ["Sc", 0.1116, 0.0694, 0.7576], ["O", 0.2993, 0.1882, 0.562], ["O", 0.1903, 0.182, 0.7963], ["O", 0.743, 0.6102, 0.6511], ["O", 0.5873, 0.3539, 0.6876], ["O", 0.6504, 0.2201, 0.5439], ["O", 0.1649, 0.9452, 0.7977], ["O", 0.7679, 0.9255, 0.8469], ["O", 0.7078, 0.9483, 0.9339], ["O", 0.0019, 0.8114, 0.8427], ["Ti", 0.4342, 0.6242, 0.5791], ["O", 0.695, 0.3885, 0.6029], ["O", 0.0124, 0.8435, 0.67], ["Ti", 0.2581, 0.0677, 0.668], ["O", 0.2689, 0.0735, 0.7311], ["Sc", 0.0489, 0.1097, 0.9091], ["O", 0.4277, 0.8303, 0.6796], ["O", 0.0066, 0.2636, 0.9369], ["O", 0.9175, 0.724, 0.5871], ["Ti", 0.863, 0.5287, 0.6855], ["Ti", 0.9443, 0.826, 0.896], ["O", 0.1563, 0.3459, 0.5793], ["Ti", 0.9792, 0.1723, 0.6716], ["Ti", 0.6872, 0.8498, 0.8938], ["O", 0.3635, 0.035, 0.8196], ["Ti", 0.8183, 0.9269, 0.5767], ["O", 0.436, 0.3448, 0.612], ["O", 0.9585, 0.9618, 0.6005], ["O", 0.0673, 0.0563, 0.6868], ["Ti", 0.9333, 0.9368, 0.7045], ["Ti", 0.3209, 0.0962, 0.889], ["O", 0.4263, 0.4349, 0.8956], ["O", 0.5991, 0.9305, 0.7813], ["O", 0.6088, 0.1765, 0.6323], ["O", 0.1437, 0.6266, 0.9888], ["O", 0.4198, 0.829, 0.9664], ["O", 0.9805, 0.6837, 0.7724], ["Ti", 0.3531, 0.1631, 0.7753], ["O", 0.9947, 0.5133, 0.5675], ["O", 0.896, 0.4536, 0.6348], ["O", 0.9278, 0.1525, 0.8552], ["O", 0.1847, 0.3574, 0.7394], ["Sc", 0.4673, 0.4341, 0.8306], ["O", 0.8427, 0.3725, 0.8809], ["O", 0.5914, 0.9863, 0.6926], ["Sc", 0.1237, 0.1825, 0.5829], ["O", 0.4605, 0.6146, 0.6385], ["O", 0.8003, 0.5071, 0.8155], ["Ti", 0.0812, 0.8022, 0.7904], ["Ti", 0.5459, 0.2679, 0.7364], ["O", 0.3659, 0.3738, 0.9788], ["O", 0.5407, 0.9254, 0.8707], ["O", 0.8316, 0.3845, 0.9802], ["Ti", 0.3374, 0.5494, 0.6592], ["Sc", 0.7317, 0.4273, 0.7632], ["Ti", 0.7537, 0.74, 0.6885], ["O", 0.7244, 0.7997, 0.5593], ["O", 0.3153, 0.5292, 0.5894], ["O", 0.6797, 0.1855, 0.7212], ["O", 0.3818, 0.0509, 0.6368], ["Sc", 0.5318, 0.5852, 0.9147], ["O", 0.1303, 0.8093, 0.5836], ["O", 0.7676, 0.8174, 0.6401], ["O", 0.3193, 0.9531, 0.5329], ["Ti", 0.7415, 0.9017, 0.7864], ["O", 0.2126, 0.7475, 0.8097], ["Ti", 0.2883, 0.8076, 0.7023], ["Ti", 0.5787, 0.3284, 0.6301], ["Ti", 0.5393, 0.0456, 0.8336], ["Ti", 0.3071, 0.3692, 0.9191], ["O", 0.7917, 0.2808, 0.7898], ["Ti", 0.4398, 0.824, 0.9093], ["O", 0.9818, 0.5156, 0.9287], ["O", 0.7676, 0.5747, 0.5601], ["O", 0.898, 0.8962, 0.5221], ["O", 0.1124, 0.0878, 0.9702], ["O", 0.5687, 0.6019, 0.9793], ["O", 0.6182, 0.7605, 0.7153], ["Ti", 0.3468, 0.0526, 0.5782], ["O", 0.8589, 0.3965, 0.7222], ["O", 0.3893, 0.6725, 0.9037], ["O", 0.0242, 0.5111, 0.7067], ["O", 0.3758, 0.8541, 0.7562], ["O", 0.9996, 0.9356, 0.7551], ["O", 0.2102, 0.3535, 0.8646], ["O", 0.8573, 0.3701, 0.5304], ["O", 0.1859, 0.0353, 0.606], ["Ti", 0.0216, 0.3735, 0.7325], ["O", 0.0265, 0.7491, 0.9358], ["O", 0.3742, 0.7383, 0.5528], ["O", 0.3994, 0.2422, 0.7201], ["O", 0.3368, 0.987, 0.9276], ["O", 0.0934, 0.6087, 0.6326], ["O", 0.9718, 0.1996, 0.7433], ["O", 0.6726, 0.1081, 0.8496], ["O", 0.5839, 0.1748, 0.965], ["O", 0.4768, 0.1404, 0.8734], ["O", 0.5257, 0.5518, 0.5453], ["Ti", 0.6401, 0.0989, 0.5737], ["Ti", 0.9142, 0.3831, 0.9341], ["O", 0.1004, 0.1402, 0.5212], ["Ti", 0.8211, 0.4461, 0.5787], ["O", 0.1777, 0.0831, 0.8759], ["O", 0.6938, 0.5098, 0.9228], ["O", 0.738, 0.0195, 0.5408], ["O", 0.3555, 0.5551, 0.823], ["O", 0.7581, 0.7512, 0.7995], ["Ti", 0.0892, 0.9132, 0.6222], ["Sc", 0.0689, 0.6766, 0.6965], ["O", 0.8479, 0.0847, 0.69], ["O", 0.7671, 0.5826, 0.7372], ["O", 0.735, 0.0218, 0.6189], ["O", 0.5726, 0.3783, 0.7739], ["Ti", 0.8176, 0.1666, 0.7506], ["O", 0.8112, 0.7626, 0.9], ["O", 0.6188, 0.3417, 0.8648], ["Ti", 0.8411, 0.6396, 0.786], ["Ti", 0.5223, 0.8691, 0.7211], ["Ti", 0.2828, 0.3387, 0.6953], ["O", 0.1694, 0.6212, 0.8788], ["O", 0.0394, 0.3705, 0.7963], ["O", 0.5056, 0.1479, 0.7791]]}, "structure_after_r2scan": {"lattice_angstrom": [[12.219, 0.0, 0.0], [0.0, 12.219, 0.0], [0.0, 0.0, 30.657]], "sites_fractional": [["In", 0.0125, 0.0166, 0.4869], ["In", 0.2525, 0.231, 0.4925], ["In", 0.0275, 0.5059, 0.4997], ["In", 0.247, 0.7814, 0.5197], ["In", 0.4769, 0.9697, 0.4944], ["In", 0.7535, 0.2621, 0.5047], ["In", 0.4717, 0.4813, 0.4865], ["In", 0.7852, 0.775, 0.4959], ["As", 0.1305, 0.3717, 0.4481], ["As", 0.3848, 0.1188, 0.4443], ["As", 0.1387, 0.8723, 0.4509], ["As", 0.3555, 0.6359, 0.4511], ["As", 0.6266, 0.371, 0.4487], ["As", 0.8654, 0.1366, 0.4484], ["As", 0.6242, 0.8636, 0.4496], ["As", 0.8841, 0.6211, 0.4517], ["In", 0.9981, 0.2522, 0.3986], ["In", 0.2503, 0.9983, 0.3975], ["In", 0.0051, 0.7514, 0.4005], ["In", 0.2521, 0.5041, 0.3985], ["In", 0.5047, 0.2522, 0.3968], ["In", 0.7467, 0.0007, 0.3998], ["In", 0.4913, 0.7383, 0.3991], ["In", 0.7506, 0.5016, 0.3998], ["As", 0.125, 0.125, 0.3487], ["As", 0.375, 0.375, 0.3487], ["As", 0.125, 0.625, 0.3487], ["As", 0.375, 0.875, 0.3487], ["As", 0.625, 0.125, 0.3487], ["As", 0.875, 0.375, 0.3487], ["As", 0.625, 0.625, 0.3487], ["As", 0.875, 0.875, 0.3487], ["In", 0.0, 0.0, 0.2989], ["In", 0.25, 0.25, 0.2989], ["In", 0.0, 0.5, 0.2989], ["In", 0.25, 0.75, 0.2989], ["In", 0.5, 0.0, 0.2989], ["In", 0.75, 0.25, 0.2989], ["In", 0.5, 0.5, 0.2989], ["In", 0.75, 0.75, 0.2989], ["As", 0.125, 0.375, 0.2491], ["As", 0.375, 0.125, 0.2491], ["As", 0.125, 0.875, 0.2491], ["As", 0.375, 0.625, 0.2491], ["As", 0.625, 0.375, 0.2491], ["As", 0.875, 0.125, 0.2491], ["As", 0.625, 0.875, 0.2491], ["As", 0.875, 0.625, 0.2491], ["In", 0.0, 0.25, 0.1993], ["In", 0.25, 0.0, 0.1993], ["In", 0.0, 0.75, 0.1993], ["In", 0.25, 0.5, 0.1993], ["In", 0.5, 0.25, 0.1993], ["In", 0.75, 0.0, 0.1993], ["In", 0.5, 0.75, 0.1993], ["In", 0.75, 0.5, 0.1993], ["As", 0.125, 0.125, 0.1495], ["As", 0.375, 0.375, 0.1495], ["As", 0.125, 0.625, 0.1495], ["As", 0.375, 0.875, 0.1495], ["As", 0.625, 0.125, 0.1495], ["As", 0.875, 0.375, 0.1495], ["As", 0.625, 0.625, 0.1495], ["As", 0.875, 0.875, 0.1495], ["In", 0.9939, 0.0014, 0.098], ["In", 0.2503, 0.2491, 0.1016], ["In", 0.9934, 0.5029, 0.0977], ["In", 0.2497, 0.7511, 0.101], ["In", 0.5043, 0.9955, 0.0988], ["In", 0.7496, 0.2506, 0.0978], ["In", 0.5038, 0.4968, 0.1002], ["In", 0.7508, 0.7552, 0.0974], ["As", 0.125, 0.3707, 0.0524], ["As", 0.371, 0.1219, 0.0523], ["As", 0.1293, 0.8786, 0.0504], ["As", 0.3803, 0.6293, 0.055], ["As", 0.6166, 0.3673, 0.0495], ["As", 0.8631, 0.1192, 0.0446], ["As", 0.6379, 0.8911, 0.0453], ["As", 0.866, 0.6248, 0.0445], ["In", 0.0209, 0.225, 0.0058], ["In", 0.243, 0.0113, 0.0004], ["In", 0.0273, 0.7304, 0.0059], ["In", 0.2657, 0.4916, 0.0096], ["In", 0.4734, 0.2537, 0.9996], ["In", 0.7141, 0.049, 0.9841], ["In", 0.5234, 0.7362, 0.0082], ["In", 0.7267, 0.497, 0.9971], ["O", 0.8271, 0.0263, 0.778], ["O", 0.828, 0.836, 0.7335], ["O", 0.782, 0.1358, 0.9243], ["Sc", 0.6251, 0.1871, 0.9002], ["Ti", 0.1242, 0.59, 0.931], ["O", 0.268, 0.2093, 0.6604], ["O", 0.1287, 0.6452, 0.5236], ["Ti", 0.3155, 0.6506, 0.851], ["Ti", 0.326, 0.8781, 0.8048], ["O", 0.3563, 0.3704, 0.5193], ["O", 0.3806, 0.2915, 0.8031], ["Ti", 0.0678, 0.6559, 0.5791], ["Ti", 0.8319, 0.0547, 0.8794], ["O", 0.9981, 0.1819, 0.6168], ["Ti", 0.7097, 0.0602, 0.6704], ["O", 0.349, 0.2232, 0.9352], ["O", 0.517, 0.0358, 0.5569], ["O", 0.1683, 0.7711, 0.7318], ["O", 0.2831, 0.6572, 0.6804], ["O", 0.408, 0.4495, 0.6988], ["O", 0.9315, 0.6654, 0.6925], ["O", 0.6147, 0.7208, 0.9038], ["Ti", 0.3288, 0.3628, 0.5772], ["Ti", 0.7202, 0.4391, 0.8697], ["Sc", 0.9366, 0.2924, 0.8321], ["O", 0.248, 0.4241, 0.6526], ["O", 0.3684, 0.815, 0.8565], ["Ti", 0.225, 0.3114, 0.8097], ["Ti", 0.7969, 0.6995, 0.6027], ["Sc", 0.0911, 0.4292, 0.6267], ["O", 0.219, 0.4676, 0.941], ["O", 0.6081, 0.5273, 0.85], ["O", 0.9552, 0.9757, 0.9096], ["O", 0.0661, 0.3024, 0.6791], ["O", 0.2388, 0.8951, 0.6643], ["Sc", 0.1388, 0.0566, 0.7555], ["O", 0.3125, 0.1817, 0.5601], ["O", 0.2169, 0.168, 0.7945], ["O", 0.7689, 0.5939, 0.6556], ["O", 0.6004, 0.3296, 0.6809], ["O", 0.6459, 0.2288, 0.5573], ["O", 0.1905, 0.9347, 0.7963], ["O", 0.7984, 0.9154, 0.8491], ["O", 0.7283, 0.9276, 0.9344], ["O", 0.0358, 0.8187, 0.8442], ["Ti", 0.4494, 0.6154, 0.5759], ["O", 0.7162, 0.3904, 0.6066], ["O", 0.026, 0.8448, 0.6667], ["Ti", 0.2782, 0.0632, 0.6675], ["O", 0.2981, 0.0585, 0.7292], ["Sc", 0.0643, 0.1106, 0.9121], ["O", 0.4493, 0.8249, 0.6776], ["O", 0.0225, 0.2683, 0.9369], ["O", 0.9381, 0.7226, 0.5921], ["Ti", 0.8905, 0.5199, 0.6878], ["Ti", 0.9739, 0.8259, 0.8966], ["O", 0.1731, 0.3366, 0.5802], ["Ti", 0.0038, 0.1616, 0.6733], ["Ti", 0.72, 0.8283, 0.8933], ["O", 0.3987, 0.0128, 0.8106], ["Ti", 0.8451, 0.9415, 0.5689], ["O", 0.4572, 0.3325, 0.6073], ["O", 0.9826, 0.9646, 0.5931], ["O", 0.1072, 0.0602, 0.6847], ["Ti", 0.9394, 0.9147, 0.7066], ["Ti", 0.3395, 0.0974, 0.9035], ["O", 0.4473, 0.4226, 0.8944], ["O", 0.6185, 0.9179, 0.7832], ["O", 0.6261, 0.1538, 0.6346], ["O", 0.1506, 0.6191, 0.9904], ["O", 0.4583, 0.8235, 0.9562], ["O", 0.9943, 0.6776, 0.7813], ["Ti", 0.3841, 0.1505, 0.7739], ["O", 0.0066, 0.5091, 0.5673], ["O", 0.922, 0.4443, 0.6371], ["O", 0.9438, 0.1441, 0.8586], ["O", 0.2136, 0.3537, 0.7418], ["Sc", 0.4886, 0.4206, 0.8286], ["O", 0.8595, 0.3584, 0.8824], ["O", 0.62, 0.9695, 0.6958], ["Sc", 0.1338, 0.1734, 0.5796], ["O", 0.4808, 0.6115, 0.6348], ["O", 0.8222, 0.4922, 0.8185], ["Ti", 0.1032, 0.7932, 0.79], ["Ti", 0.5725, 0.2576, 0.7326], ["O", 0.3875, 0.3927, 0.9792], ["O", 0.5698, 0.9037, 0.8685], ["O", 0.8599, 0.3836, 0.9841], ["Ti", 0.3616, 0.5409, 0.6565], ["Sc", 0.7587, 0.4167, 0.7655], ["Ti", 0.7644, 0.7132, 0.6956], ["O", 0.7505, 0.8101, 0.5631], ["O", 0.3357, 0.5157, 0.5887], ["O", 0.7115, 0.1747, 0.7181], ["O", 0.3992, 0.0401, 0.634], ["Sc", 0.552, 0.5623, 0.9158], ["O", 0.148, 0.8015, 0.583], ["O", 0.7741, 0.8005, 0.6499], ["O", 0.3306, 0.9442, 0.5319], ["Ti", 0.7603, 0.8864, 0.7895], ["O", 0.2335, 0.734, 0.8076], ["Ti", 0.3085, 0.7986, 0.6993], ["Ti", 0.6009, 0.308, 0.6222], ["Ti", 0.5565, 0.0245, 0.8326], ["Ti", 0.3245, 0.3705, 0.9195], ["O", 0.8152, 0.2662, 0.7906], ["Ti", 0.4785, 0.796, 0.9015], ["O", 0.9963, 0.5191, 0.9257], ["O", 0.7818, 0.5818, 0.5655], ["O", 0.9035, 0.8966, 0.5148], ["O", 0.1095, 0.0957, 0.9755], ["O", 0.5879, 0.5965, 0.9795], ["O", 0.628, 0.7391, 0.7205], ["Ti", 0.3583, 0.0449, 0.5768], ["O", 0.889, 0.3918, 0.7255], ["O", 0.4162, 0.6515, 0.8996], ["O", 0.0549, 0.5027, 0.7073], ["O", 0.3961, 0.8324, 0.7539], ["O", 0.022, 0.9274, 0.753], ["O", 0.2361, 0.3363, 0.8667], ["O", 0.8616, 0.3698, 0.5335], ["O", 0.2035, 0.0315, 0.6044], ["Ti", 0.051, 0.3659, 0.7337], ["O", 0.0548, 0.7499, 0.9367], ["O", 0.3845, 0.7296, 0.5518], ["O", 0.4226, 0.2349, 0.7219], ["O", 0.3333, 0.9974, 0.9439], ["O", 0.1163, 0.5986, 0.63], ["O", 0.9919, 0.1842, 0.7422], ["O", 0.6876, 0.0914, 0.851], ["O", 0.5902, 0.1622, 0.9645], ["O", 0.4861, 0.1117, 0.8759], ["O", 0.5419, 0.5466, 0.5412], ["Ti", 0.6509, 0.0894, 0.5766], ["Ti", 0.9311, 0.3861, 0.9345], ["O", 0.1108, 0.1371, 0.5179], ["Ti", 0.8382, 0.4511, 0.5819], ["O", 0.2024, 0.0944, 0.8824], ["O", 0.705, 0.4789, 0.9256], ["O", 0.7672, 0.052, 0.54], ["O", 0.3717, 0.5378, 0.8215], ["O", 0.7683, 0.7375, 0.8085], ["Ti", 0.1084, 0.9077, 0.6202], ["Sc", 0.0953, 0.6656, 0.6921], ["O", 0.8739, 0.058, 0.6896], ["O", 0.7912, 0.5757, 0.7413], ["O", 0.7486, 0.0001, 0.6167], ["O", 0.599, 0.3697, 0.7699], ["Ti", 0.8396, 0.1516, 0.7516], ["O", 0.8468, 0.7495, 0.9009], ["O", 0.6328, 0.3216, 0.8628], ["Ti", 0.8572, 0.6307, 0.7926], ["Ti", 0.5391, 0.8539, 0.7217], ["Ti", 0.3079, 0.3343, 0.6956], ["O", 0.1911, 0.6181, 0.8793], ["O", 0.0649, 0.3523, 0.7977], ["O", 0.5354, 0.1404, 0.7782]]}, "definitions": "The barrier for holes is the channel's valence edge less the insulator's, and that for electrons is the insulator's conduction edge less the channel's. By our own rule, the glass's valence edge passes over one filled level for every 20 anions, which in oxides usually puts it 0.2 to 0.7 eV under the highest, and with nitrogen can put it further. Its conduction edge passes over up to as many empty levels that are spread over fewer than ten atoms.", "run_times": ["r²SCAN and HSE06 on the channel's crystal in our DFT code (8 atoms): 52 s on 16 vCPUs (AMD EPYC).", "melt, quench and vibrations of the glass with PET-MAD, 6 runs (116 atoms): 2,890 to 3,212 s each on 4 vCPUs (AMD EPYC).", "r²SCAN relaxation of the glass in our DFT code, 6 runs (116 atoms): 188 to 432 s each on 16 vCPUs (AMD EPYC, Intel Xeon).", "levels of the glass in our DFT code, once with HSE06 and twice with dielectric-dependent PBE0, 6 runs (116 atoms): 326 to 582 s each on 16 vCPUs (AMD EPYC, Intel Xeon).", "melt and quench of the insulator on the channel with PET-MAD, 10 runs (245 atoms): 967 to 2,155 s each on 16 vCPUs (AMD EPYC).", "r²SCAN relaxation of the stack in our DFT code, 10 runs (245 atoms): 308 to 577 s each on 16 vCPUs (AMD EPYC, Intel Xeon)."]}